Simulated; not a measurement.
{"title": "First ligand exchange, on α-cristobalite SiO₂(101) with 4.9 single silanols per nm²: SiH₃(NsBu₂) binds at O–H and loses H as H₂", "sort": "first ligand exchange", "process": "Steps of this sort occur in a precursor's half-cycle of atomic layer deposition. These molecules and this surface are one of many combinations that were calculated for comparison, and need not be a working process.", "equation": "O–H* + SiH₃(NsBu₂) → O–SiH₂(NsBu₂)* + H₂", "notation": "A star marks what is bound to the surface. NsBu₂ is di-sec-butylamido.", "surface": "α-cristobalite SiO₂(101) with 4.9 single silanols per nm²", "molecules": ["SiH₃(NsBu₂), (di-sec-butylamino)silane (DSBAS)", "H₂, hydrogen"], "series": [{"series": "on several surfaces: SiH₃(NsBu₂) binds at X–H and loses H as H₂", "what_changes": "the surface", "here": "α-cristobalite SiO₂(101) with 4.9 single silanols per nm²"}, {"series": "on α-cristobalite SiO₂(101) with 4.9 single silanols per nm²: a precursor of Si binds at O–H and loses H as H₂", "what_changes": "the rest of the precursor", "here": "SiH₃(NsBu₂)"}, {"series": "on α-cristobalite SiO₂(101) with 4.9 single silanols per nm²: SiH₃(NsBu₂) binds at O–H and loses L as HL", "what_changes": "which ligand L reacts", "here": "H"}], "method": {"slab": "The slab was cut from the bulk crystal, with two sheets of tetrahedra. Its lowest layers are held at the bulk's places, and their cut bonds are capped with H. Its top was annealed with the learned potential PET-MAD-S 1.6, and r²SCAN+rVV10 then chose among several forms. The cell has r²SCAN+rVV10's own lattice constants. For this record DFT relaxed all but the 40 held atoms of the slab's 112 (Si₃₂H₁₆O₆₄), in a periodic cell of 12.86 by 12.86 Å at 99° (1.63 nm²) that is 27.5 Å high. Any DFT that went into making the slab beforehand, as for its lattice constants, was done in our DFT code, another plane-wave PAW code.", "dft": "Plane-wave PAW DFT in VASP 6.6.1, with a cutoff of 500 eV, the Γ point alone, Gaussian smearing of 0.01 eV and a dipole correction. Each gas is one molecule in a box, at the same cutoff. The PAW datasets are VASP's C_GW_new, H_GW, N_GW_new, O_GW_new and Si, whose projectors are applied in real space on slabs. Structures were converged on r²SCAN+rVV10's own forces, to 0.03 eV/Å unless a doubt says otherwise, by our optimiser, in which a learned potential only chooses the next point. Each energy is then a single point from a fresh start, with its total moment held at a whole number. Where a closed shell on a slab had orbitals that polarise easily, or a narrow gap, a start with opposed moments was tried too, and a triplet if that won, if the gap was narrow or, in r²SCAN+rVV10, if one atom had filled and empty levels close together. A molecule with a small gap was tried at other total moments. Other methods began from r²SCAN+rVV10's moments, and on a slab kept an open shell's total. The lowest state is given, and that search can miss a lower one. The values in HSE06-D3(BJ), rev-vdW-DF2 and RPBE are such single points on r²SCAN+rVV10's structures, and not those methods' own minima or saddles. RPBE has no dispersion term, so can put a state that dispersion binds, as it does a large adsorbed molecule, far too high. Short launches in RPBE start each run, seed its spins, and print the charges of r²SCAN+rVV10's orbitals, which they then hold still. Their energies and forces, of which VASP can warn, aren't used.", "search": "Paths were searched with the potential PET-MAD (PET-MAD-S 1.6, learned from r²SCAN without spin), with D3(BJ) added. From 8 choices of reacting atoms it relaxed 224 poses with the bonds half made, tried to climb from 32 of them to saddles, and drove the bonds from 20 other starts, and found 50 paths, repeats included. The choices were of these sorts: at an OH bonded to one Si, with that group's own hydrogen; at an OH bonded to one Si, whose proton is passed on by an OH bonded to one Si. A second learned potential made 191 further searches for saddles and relaxed 200 poses of the adsorbed gas. The path that is given began as the second potential's proposal. 10 of the lowest paths were then tried in DFT. The record gives one that runs downhill from the gas if there is one, and otherwise the lowest, preferring those without side reactions. Each saddle has a negative curvature in DFT, and was followed down on both sides. A lower path, or another reaction altogether, may exist. Any barrier between the gas and the path's start wasn't searched for in DFT.", "clusters": "A value “on a cluster” is the slab's in HSE06-D3(BJ), plus the named method's less HSE06-D3(BJ)'s on C8H25NOSi2, which is cut from each structure around the reacting atoms, with H on its 3 cut bonds. A gas is its own cluster. Those runs are PySCF's, all-electron and scalar-relativistic (X2C), with density fitting and no counterpoise correction. The functionals are in x2c-TZVPPall with added diffuse functions, and the VV10 and rVV10 terms are evaluated on densities that were converged without them. Whatever the cluster leaves out, such as most of a molecule's binding by dispersion, stays the hybrid's. As a test of the cut, the change from r²SCAN+rVV10 to HSE06-D3(BJ) in the barrier differs by 0.00 eV between cluster and slab, or 0% of that value. In six other cases, ωB97M-V's values on a cluster lay a mean 0.07 eV (6%) from its values on the whole slab in our DFT code, mostly binding more, and 0.19 eV (25%) for one adsorption.", "zero_point_terms": "They are harmonic, from the vibrations of 8 atoms at and around the reacting bonds, with all the others held. Each is for r²SCAN+rVV10's own states, and needn't suit a method whose value is between others. None is given for a value whose free molecule isn't wholly among those atoms. DFT's are from central differences of 0.03 Å, which soften the turning of an X–H, so that a free H₂'s or HF's reads up to about 200i cm⁻¹. "}, "known_errors": ["This sort of step missed our check against measurements. Against 4 measured apparent activation energies, of silanes with silica's OH and of water with Al–CH₃, with zero-point terms added, r²SCAN+rVV10 was off by 0.27 eV on average (31% of their mean size), and too low in 2. On the same structures the error was 0.26 eV (30%) in HSE06-D3(BJ), 0.28 eV (33%) in rev-vdW-DF2, 0.48 eV (56%) in RPBE. Of 5 differences over 0.3 eV between those cases, r²SCAN+rVV10 had the right sign in 3, and was off by 0.45 eV (55%) on average. One reference was measured in supercritical CO₂, and one is our slope through two measured rates. No barrier of a metal precursor, or on a nitride, was checked. As a rough test of energies, one molecule's ligand exchanges in r²SCAN+rVV10 released this share of a whole cycle's measured heat, which includes the film's condensation: 72% for Al₂O₃. These checks, and any counts of repeated searches, are from calculations in our DFT code, another code. On our DFT code's structures for 81 cases, VASP's barriers and energies differed from that code's by a mean 0.016 eV in r²SCAN+rVV10 (1.4% of their mean size), by 0.009 eV or less in HSE06-D3(BJ) and RPBE (under 1%), and by 0.031 eV in rev-vdW-DF2 (3%). In the 38 quickest of 64 cases that were repeated whole, r²SCAN+rVV10's values differed by a median 0.013 eV (1%). But three of those searches ended with another path or site, and had values up to fourfold, or 1.5 eV, apart.", "In 97 random steps of this kind, searched with one potential, a second search with twice the tries found a path more than 0.1 eV lower, or one with no barrier, in 16, where barriers averaged 0.9 eV. Three slower ones hadn't ended, and neither search can find a mechanism that wasn't among its routes.", "In our DFT code, a finer k-mesh moved barriers and reaction energies by under 0.01 eV on average (under 1%), and by 0.17 eV at most.", "Energies are electronic ones, extrapolated to no smearing, with no zero-point, thermal or entropy terms and no spin–orbit coupling. They hold for this slab and coverage, and the slab's size wasn't varied for this case."], "reacting_bonds": {"site_and_mechanism": "at an OH bonded to one Si, with that group's own hydrogen", "bonds_to_form": ["H109–H114", "Si113–O105"], "bonds_to_break": ["O105–H109", "Si113–H114"]}, "outcome": "One saddle was found on the path.", "values": [{"quantity": "barrier", "definition": "The energy of the saddle less that of the adsorbed complex. The path itself starts 0.09 eV above the latter, and no barrier between those two was calculated.", "eV": {"r²SCAN+rVV10": 1.58, "HSE06-D3(BJ)": 1.66, "rev-vdW-DF2": 1.56, "RPBE": 1.61, "ωB97M-V on a cluster": 1.76}, "agreement": "The slab's 3 methods with dispersion span 0.10 eV, or 6% of r²SCAN+rVV10's value.", "zero_point_term_to_add_eV": {"r²SCAN+rVV10": -0.07}}, {"quantity": "saddle's energy from the gas", "definition": "The energy of the saddle less that of the reactants apart. It's negative where the saddle lies below the gas's level.", "eV": {"r²SCAN+rVV10": 0.7, "HSE06-D3(BJ)": 0.76, "rev-vdW-DF2": 0.73, "RPBE": 1.84, "ωB97M-V on a cluster": 0.86}, "agreement": "The slab's 3 methods with dispersion agree on the sign, and span 0.06 eV, or 9% of r²SCAN+rVV10's value. RPBE, without dispersion, has the same sign as r²SCAN+rVV10."}, {"quantity": "reverse barrier", "definition": "The energy of the saddle less that of the path's end.", "eV": {"r²SCAN+rVV10": 2.31, "HSE06-D3(BJ)": 2.3, "rev-vdW-DF2": 2.25, "RPBE": 2.25, "ωB97M-V on a cluster": 2.48}, "agreement": "The slab's 3 methods with dispersion span 0.06 eV, or 3% of r²SCAN+rVV10's value.", "zero_point_term_to_add_eV": {"r²SCAN+rVV10": 0.1}}, {"quantity": "largest rise", "definition": "Each method's own largest rise from one state to a later one, between the reactants and the products, among the states that it calculated. In r²SCAN+rVV10 it's from the adsorbed complex to the saddle.", "eV": {"r²SCAN+rVV10": 1.58, "HSE06-D3(BJ)": 1.66, "rev-vdW-DF2": 1.56, "RPBE": 1.84, "ωB97M-V on a cluster": 1.76}, "agreement": "The slab's 3 methods with dispersion span 0.10 eV, or 6% of r²SCAN+rVV10's value.", "zero_point_term_to_add_eV": {"r²SCAN+rVV10": -0.07}}, {"quantity": "adsorption energy", "definition": "The energy of the adsorbed complex less that of the reactants apart. It's negative where the gas binds, before it reacts. Only places near the reacting sites were searched.", "eV": {"r²SCAN+rVV10": -0.88, "HSE06-D3(BJ)": -0.91, "rev-vdW-DF2": -0.83, "RPBE": 0.23, "ωB97M-V on a cluster": -0.9}, "agreement": "The slab's 3 methods with dispersion agree on the sign, and span 0.08 eV, or 9% of r²SCAN+rVV10's value. RPBE, without dispersion, has the opposite sign to r²SCAN+rVV10."}, {"quantity": "reaction energy", "definition": "The energy of the products apart less that of the reactants apart. It's negative where the step releases energy. The surface after was relaxed from this path's end, and may not be in its lowest form.", "eV": {"r²SCAN+rVV10": -1.53, "HSE06-D3(BJ)": -1.45, "rev-vdW-DF2": -1.43, "RPBE": -0.43, "ωB97M-V on a cluster": -1.53}, "agreement": "The slab's 3 methods with dispersion agree on the sign, and span 0.10 eV, or 7% of r²SCAN+rVV10's value. RPBE, without dispersion, has the same sign as r²SCAN+rVV10."}, {"quantity": "reaction energy to the lowest product found", "definition": "The same equation's energy, to the lowest product of a separate search over sites and conformers, which a learned potential proposed and DFT relaxed. No path to that product was calculated. This case's series take this value. Its route or site, before it relaxed: at an OH bonded to one Si, whose proton is passed on by an OH bonded to one Si. In it O98 is bonded to Si74 and Si113; H102 is bonded to O105; O105 is bonded to H102 and Si81; Si113 is bonded to H116, H114, O98 and N121.", "eV": {"r²SCAN+rVV10": -1.64, "HSE06-D3(BJ)": -1.64, "rev-vdW-DF2": -1.56, "RPBE": -0.72}, "agreement": "The slab's 3 methods with dispersion agree on the sign, and span 0.08 eV, or 5% of r²SCAN+rVV10's value. RPBE, without dispersion, has the same sign as r²SCAN+rVV10."}, {"quantity": "reaction energy before anything leaves", "definition": "The energy of the path's end less that of the reactants apart.", "eV": {"r²SCAN+rVV10": -1.61, "HSE06-D3(BJ)": -1.54, "rev-vdW-DF2": -1.51, "RPBE": -0.41, "ωB97M-V on a cluster": -1.62}, "agreement": "The slab's 3 methods with dispersion agree on the sign, and span 0.10 eV, or 6% of r²SCAN+rVV10's value. RPBE, without dispersion, has the same sign as r²SCAN+rVV10."}, {"quantity": "desorption energy of what leaves", "definition": "The energy of the products apart less that of the path's end. It includes the surface's relaxation afterwards, and no barrier to it was searched for.", "eV": {"r²SCAN+rVV10": 0.07, "HSE06-D3(BJ)": 0.1, "rev-vdW-DF2": 0.09, "RPBE": -0.02, "ωB97M-V on a cluster": 0.09}, "agreement": "The slab's 3 methods with dispersion agree on the sign, and span 0.03 eV.", "zero_point_term_to_add_eV": {"r²SCAN+rVV10": -0.02}}], "rate_constants": {"about": "log₁₀ of rates in s⁻¹ over one saddle at one site, by harmonic transition-state theory. Each takes its method's energies, and r²SCAN+rVV10's quantum vibrations of the atoms that the zero-point terms cover, with those under 50 cm⁻¹ raised to that. The spread is that of the methods with dispersion. It isn't the whole error, since tunnelling, other paths, anharmonic motion and the other atoms' entropy are left out. None is given where a barrier is too low for the theory, or from a molecule that the method binds by under 3kT. They haven't been checked against measurements, and aren't rates of growth or etching.", "tables": [{"of": "From the adsorbed complex over the saddle. The molecule can desorb instead, so this doesn't rank gases by how readily they react.", "rates": [{"celsius": 100, "log10_per_second": {"r²SCAN+rVV10": -8.2, "HSE06-D3(BJ)": -9.4, "rev-vdW-DF2": -7.9, "RPBE": null, "ωB97M-V on a cluster": -10.7}, "spread_in_decades": 2.8}, {"celsius": 200, "log10_per_second": {"r²SCAN+rVV10": -3.9, "HSE06-D3(BJ)": -4.9, "rev-vdW-DF2": -3.7, "RPBE": null, "ωB97M-V on a cluster": -5.9}, "spread_in_decades": 2.2}, {"celsius": 300, "log10_per_second": {"r²SCAN+rVV10": -1.2, "HSE06-D3(BJ)": -1.9, "rev-vdW-DF2": -1.0, "RPBE": null, "ωB97M-V on a cluster": -2.8}, "spread_in_decades": 1.8}, {"celsius": 400, "log10_per_second": {"r²SCAN+rVV10": 0.8, "HSE06-D3(BJ)": 0.1, "rev-vdW-DF2": 0.9, "RPBE": null, "ωB97M-V on a cluster": -0.6}, "spread_in_decades": 1.5}]}]}, "notes": ["HSE06-D3(BJ)'s exact exchange is on VASP's coarser grid (PRECFOCK = Fast). "], "states": {"about": "All of these are r²SCAN+rVV10's, unless a key names another method. An atom's number is its place in the cell, and a bonded neighbour is any atom within about 1.3 times the sum of the covalent radii, which at a saddle can be a mere contact. Energies count from the surface before the step, with any arriving gas far away. An imaginary wavenumber is from DFT's curvature along a direction that the optimiser's model gave, so its size is roughly a lower limit. Stiff vibrations are the harmonic ones above 1300 cm⁻¹, of the atoms around the reacting bonds alone. A slab's gap and edges are those of the whole thin slab at its k-points, surface states and underside included, so they aren't the material's own. Where a molecule has no bound empty level, its LUMO is a state of its box. The dipole is the whole cell's, and is positive where its positive end is on top. Bader's charges are from VASP's smooth valence density, in basins that critic2 found, and in tests lay up to 0.23 e from those of our DFT code (about 6% of Si's, and 10% of H's). ", "in_order": [{"state": "the surface before the step", "is": "a minimum", "lengths_Å": {"O105–H109": 0.96}, "stiff_vibrations_per_cm": [3773], "bonded_neighbours_Å": {"O105": "H109 0.96, Si81 1.63", "H109": "O105 0.96"}, "bader_charges_e": {"O105": -1.49, "H109": 0.69}, "gap_eV": {"r²SCAN+rVV10": 6.71, "HSE06-D3(BJ)": 7.75}, "band_edges_from_the_vacuum_eV": {"r²SCAN+rVV10": {"highest_filled": -8.31, "lowest_empty": -1.6}, "HSE06-D3(BJ)": {"highest_filled": -9.2, "lowest_empty": -1.44}}, "dipole_e_Å": -0.1}, {"state": "the arriving gas", "is": "a molecule of SiC₈H₂₁N", "lengths_Å": {"Si113–H114": 1.49}, "stiff_vibrations_per_cm": [2146, 2207, 2223], "bonded_neighbours_Å": {"Si113": "H116 1.48, H115 1.48, H114 1.49, N121 1.72", "H114": "Si113 1.49"}, "bader_charges_e": {"Si113": 2.73, "H114": -0.67}, "homo_lumo_gap_eV": {"r²SCAN+rVV10": 5.02, "HSE06-D3(BJ)": 5.41}}, {"state": "the adsorbed complex", "is": "a minimum off the path, the lowest that was found with the gas whole, which may lie at another site", "energy_eV": -0.88, "lengths_Å": {"Si113–H114": 1.49, "N121–H102": 1.74, "Si113–H102": 2.55}, "stiff_vibrations_per_cm": [2195, 2235, 2246, 3768], "bonded_neighbours_Å": {"H102": "O98 1.01", "Si113": "H116 1.48, H115 1.48, H114 1.49, N121 1.75", "H114": "Si113 1.49", "N121": "C119 1.49, C122 1.50, Si113 1.75"}, "bader_charges_e": {"H102": 0.67, "Si113": 2.69, "H114": -0.65, "N121": -1.5, "sum over the atoms from the gas": 0.09}, "gap_eV": {"r²SCAN+rVV10": 4.77, "HSE06-D3(BJ)": 5.58}, "dipole_e_Å": 0.34}, {"state": "the path's start", "is": "a minimum", "energy_eV": -0.78, "lengths_Å": {"H109–H114": 2.02, "Si113–O105": 3.6, "O105–H109": 0.96, "Si113–H114": 1.49}}, {"state": "the saddle", "is": "a saddle", "energy_eV": 0.7, "lengths_Å": {"H109–H114": 1.02, "Si113–O105": 1.94, "O105–H109": 1.21, "Si113–H114": 1.66}, "angles_deg": {"O105–H109–H114": 141, "Si113–H114–H109": 82, "H109–O105–Si113": 66, "H114–Si113–O105": 71}, "imaginary_wavenumber_per_cm": 1141, "stiff_vibrations_per_cm": [1838, 1955, 2172, 2222], "bonded_neighbours_Å": {"O105": "H109 1.21, Si81 1.63, Si113 1.94", "H109": "O105 1.21, Si113 1.82", "Si113": "H116 1.48, H115 1.49, H114 1.66, H109 1.82, N121 1.77, O105 1.94", "H114": "Si113 1.66"}, "bader_charges_e": {"O105": -1.53, "H109": 0.48, "Si113": 2.82, "H114": -0.52}, "gap_eV": {"r²SCAN+rVV10": 4.64, "HSE06-D3(BJ)": 5.43}, "dipole_e_Å": 0.33}, {"state": "the path's end", "is": "a minimum", "energy_eV": -1.61, "lengths_Å": {"H109–H114": 0.75, "Si113–O105": 1.65, "O105–H109": 3.3, "Si113–H114": 4.41}, "stiff_vibrations_per_cm": [2221, 2236, 4346], "bonded_neighbours_Å": {"O105": "Si81 1.61, Si113 1.65", "H109": "H114 0.75", "Si113": "H116 1.48, H115 1.48, O105 1.65, N121 1.74", "H114": "H109 0.75"}, "bader_charges_e": {"O105": -1.63, "H109": -0.02, "Si113": 2.88, "H114": 0.02}, "gap_eV": {"r²SCAN+rVV10": 4.8, "HSE06-D3(BJ)": 5.61}, "dipole_e_Å": 0.39}, {"state": "the surface after the step", "is": "a minimum", "lengths_Å": {"Si113–O105": 1.65}, "stiff_vibrations_per_cm": [2219, 2233], "bonded_neighbours_Å": {"O105": "Si81 1.61, Si113 1.65", "Si113": "H116 1.48, H115 1.48, O105 1.65, N121 1.74"}, "bader_charges_e": {"O105": -1.63, "Si113": 2.88}, "gap_eV": {"r²SCAN+rVV10": 4.79, "HSE06-D3(BJ)": 5.59}, "band_edges_from_the_vacuum_eV": {"r²SCAN+rVV10": {"highest_filled": -5.83, "lowest_empty": -1.04}, "HSE06-D3(BJ)": {"highest_filled": -6.5, "lowest_empty": -0.91}}, "dipole_e_Å": 0.4}, {"state": "the leaving gas", "is": "a molecule of H₂", "lengths_Å": {"H109–H114": 0.74}, "stiff_vibrations_per_cm": [4384], "bonded_neighbours_Å": {"H109": "H114 0.74", "H114": "H109 0.74"}, "bader_charges_e": {"H109": 0.0, "H114": 0.0}, "homo_lumo_gap_eV": {"r²SCAN+rVV10": 10.87, "HSE06-D3(BJ)": 11.46}}]}, "structures": {"about": "Positions in Å of the reacting groups and the atoms that hold them, with the vacuum along +z. The slab is periodic in its plane, so two bonded atoms may be printed a cell apart. The minima and saddles are r²SCAN+rVV10's.", "the path's start": "Si81 5.08 12.28 12.80; O105 5.02 11.63 14.27; H109 4.38 10.92 14.43; Si113 2.45 10.96 16.71; H114 3.18 10.04 15.79; H115 2.67 12.37 16.32; H116 3.03 10.74 18.06; C117 0.41 12.08 19.27; C118 -0.69 11.83 18.25; C119 -0.22 11.77 16.79; C120 -1.41 11.73 15.83; N121 0.74 10.67 16.51; C122 0.19 9.29 16.67; C123 0.10 8.60 15.32; C124 0.99 8.46 17.68; C125 0.38 7.10 17.96; H126 0.97 12.99 19.02; H127 1.11 11.26 19.32; H128 -0.01 12.22 20.27; H129 -1.23 10.91 18.49; H130 -1.44 12.63 18.31; H131 0.34 12.70 16.59; H132 -2.06 12.58 16.01; H133 -2.00 10.82 15.97; H134 -1.08 11.77 14.79; H135 -0.82 9.40 17.07; H136 1.09 8.46 14.88; H137 -0.52 9.18 14.61; H138 -0.36 7.61 15.41; H139 1.06 9.03 18.61; H140 2.02 8.33 17.31; H141 0.42 6.44 17.09; H142 -0.68 7.19 18.26; H143 0.90 6.60 18.78", "the saddle": "Si81 5.03 12.29 12.77; O105 4.83 11.58 14.23; H109 4.44 10.48 14.50; Si113 3.71 11.51 15.81; H114 3.89 9.98 15.20; H115 3.37 12.94 15.60; H116 4.79 11.38 16.81; C117 2.66 12.70 18.89; C118 1.32 12.15 18.43; C119 1.18 12.00 16.91; C120 -0.28 11.74 16.53; N121 2.10 10.98 16.32; C122 1.84 9.59 16.79; C123 1.47 8.66 15.63; C124 2.96 9.02 17.66; C125 2.58 7.74 18.38; H126 2.86 13.67 18.43; H127 3.49 12.03 18.63; H128 2.68 12.83 19.97; H129 1.12 11.18 18.91; H130 0.52 12.81 18.77; H131 1.47 12.96 16.47; H132 -0.90 12.57 16.89; H133 -0.67 10.83 16.99; H134 -0.42 11.66 15.45; H135 0.96 9.65 17.44; H136 2.31 8.53 14.95; H137 0.62 9.06 15.07; H138 1.18 7.68 16.00; H139 3.25 9.78 18.39; H140 3.85 8.84 17.04; H141 2.40 6.91 17.69; H142 1.66 7.88 18.97; H143 3.37 7.43 19.07", "the path's end": "Si81 5.01 12.30 12.77; O105 4.75 11.65 14.22; H109 8.00 11.89 14.76; Si113 4.16 12.20 15.66; H114 8.49 11.50 15.16; H115 3.56 13.54 15.46; H116 5.34 12.30 16.54; C117 3.25 13.02 18.75; C118 2.05 12.13 18.47; C119 1.75 11.90 16.98; C120 0.41 11.18 16.84; N121 2.86 11.21 16.24; C122 3.07 9.78 16.63; C123 2.47 8.84 15.59; C124 4.55 9.49 16.88; C125 4.83 8.05 17.28; H126 3.18 13.97 18.21; H127 4.19 12.54 18.46; H128 3.33 13.25 19.82; H129 2.17 11.17 18.97; H130 1.16 12.59 18.90; H131 1.65 12.89 16.51; H132 -0.37 11.78 17.32; H133 0.42 10.20 17.33; H134 0.13 11.04 15.80; H135 2.55 9.63 17.58; H136 3.02 8.91 14.66; H137 1.42 9.09 15.40; H138 2.50 7.80 15.93; H139 4.91 10.17 17.66; H140 5.12 9.72 15.97; H141 4.64 7.36 16.46; H142 4.21 7.75 18.13; H143 5.87 7.93 17.58"}, "run_times": ["search for the step's paths with the learned potential PET-MAD and D3(BJ) (143 atoms): 6,840 s on 16 vCPUs (AMD EPYC).", "first guesses at the step's saddles with the learned potential PET-MAD and D3(BJ) (143 atoms): 697 s on 16 vCPUs (AMD EPYC).", "searches for saddles and their ends with a learned potential, and not DFT, 3 runs (143 atoms): 52 to 134 s each on one shared H100.", "relaxations with a learned potential, and not DFT, 2 runs (141 to 143 atoms): 46 to 88 s each on one shared H100.", "checks of the proposed structures with the learned potential PET-MAD and D3(BJ), 2 runs (143 atoms): 73 to 224 s each on 8 vCPUs (AMD EPYC).", "search for the lowest product with the learned potential PET-MAD and D3(BJ) (143 atoms): 823 s on 16 vCPUs (AMD EPYC).", "single points of a molecule or a capped cluster in HSE06-D3(BJ), ωB97M-V, r²SCAN+rVV10, in a triple-zeta basis, in PySCF, 3 runs (2 to 31 atoms): 5 to 279 s each on 8 vCPUs (AMD EPYC).", "single points of a molecule or a capped cluster in HSE06-D3(BJ), ωB97M-V, r²SCAN+rVV10, in a triple-zeta basis, in PySCF, 4 runs (35 to 37 atoms): 255 to 410 s each on 16 vCPUs (Intel Xeon)."]}